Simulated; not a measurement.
{"formula": "Hf3Mo3AsP2", "space_group": "P-62m", "property": "orbital make-up of the electronic states", "method": {"name": "r²SCAN, with Löwdin's projections of the states", "program": "our DFT code", "known_error": "In our tests on 61 crystals, our DFT code and VASP agreed within 0.05 eV on a centre and 1 point on a share nine times in ten, but another choice of orbitals often changes a share by 10 to 60% of itself, and typically moves a centre by 0.1 eV, or by 0.3 for an early metal's d and 0.7 for a metal's p."}, "notes": ["Our DFT code projects the states on free atoms' orbitals, made orthogonal by Löwdin's method, and our own script averages over energy, so counts and shares are approximate.", "A shell's centre is the mean energy of the middle 80% of its filled states, over all its element's atoms, and its marks are the means around their 10% and 90% points. Its count includes its share of the bonds, so a formally empty shell has one too.", "Energies are from the Fermi level, and states are counted down to −17 eV. A shell may have gaps between its marks, so its centre is a mean and needn't be a level. Weight in a distant band can pull a mark far out, and the centre too.", "Densities of states are of both spins, and are converged to about 5%, except beside narrow peaks and in dips. Those at the Fermi level are averaged over about 0.1 eV, so beside a steep edge they take in its tail.", "The rest of the states lies in shells that aren't named, such as most elements' outer s, or in no orbital, as between the atoms. Most metals' empty p shells aren't projected on, so their neighbours' counts and shares take in part of that weight.", "These states are calculated without spin–orbit coupling, which would split Hf 5d."], "values": {"filled_shells": {"Hf 5d": {"electrons_per_atom": 3.1, "centre_eV": -2.8, "lower_mark_eV": -7.7, "upper_mark_eV": -0.7}, "Mo 4d": {"electrons_per_atom": 5.5, "centre_eV": -2.16, "lower_mark_eV": -5.7, "upper_mark_eV": -0.4}, "As 4s": {"electrons_per_atom": 1.3, "centre_eV": -12.69, "lower_mark_eV": -13.2, "upper_mark_eV": -9.7}, "As 4p": {"electrons_per_atom": 3.3, "centre_eV": -5.11, "lower_mark_eV": -6.5, "upper_mark_eV": -2.9}, "P 3p": {"electrons_per_atom": 3.6, "centre_eV": -4.54, "lower_mark_eV": -6.4, "upper_mark_eV": -1.9}}, "states_at_the_fermi_level_per_eV_per_atom": 0.37, "mean_states_per_eV_per_atom_in_ranges_from_the_fermi_level": {"−1.5 to 0 eV": 0.73, "−0.3 to 0 eV": 0.48, "0 to 0.3 eV": 0.31, "0 to 1.5 eV": 0.27}, "shares_at_the_fermi_level_percent": {"Mo 4d": 66, "Hf 5d": 21, "P 3p": 6, "As 4p": 2, "As 4s": 1, "the rest": 5}, "states_at_the_fermi_level_per_eV_per_atom_of_its_element": {"Hf 5d": 0.23, "Mo 4d": 0.73, "As 4s": 0.017, "As 4p": 0.05, "P 3p": 0.096}}, "structure": {"cell": {"a": 6.951, "c": 3.46}, "sites": [["Hf", "3f", 0.4068, 0, 0], ["Mo", "3g", 0.7397, 0, 0.5], ["As", "1a", 0, 0, 0], ["P", "2d", "1/3", "2/3", 0.5]], "relaxed_in": "r²SCAN", "starting_structure": "a calculated one from the Open Quantum Materials Database"}, "ground_state": {"method": "r²SCAN", "program": "our DFT code", "energy_above_hull_meV_per_atom": 76, "magnetic_order": "none"}, "notes_on_the_results": {"notes": ["Within 1.5 eV of the Fermi level the density of states, per eV and atom and averaged over about 0.1 eV, is highest (1.30) at −0.65 eV. It stays above half of that from −0.93 to −0.28 eV. Within 1.5 eV of the Fermi level it is lowest (0.059) at +0.50 eV."]}, "run_times": {"this_property": ["Our DFT code, r²SCAN single point with density of states (9 atoms, 360 k-points, 2,299-point k-mesh for the density of states): 67 s on 4 vCPUs (AMD EPYC)."]}}